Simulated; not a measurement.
{"formula": "CsLiNpBr5", "space_group": "P-1", "property": "band gap", "method": {"name": "HSE06, without phonons or spin–orbit coupling", "program": "dft", "known_error": "We have no test on such magnets, and in our tests on four magnetic dioxides of actinides HSE06 missed the measured gap by 0.3 eV on average."}, "notes": ["The least direct gap is taken within one spin.", "Spin–orbit coupling, which is left out, splits a partly filled f shell, and may change this gap markedly.", "Coordinates of k are in the reciprocal axes of the conventional cell.", "The remaining notes are on the crystal's structure and ground state.", "A partly filled 5f shell has several states in r²SCAN, and a calculation can end in one that is up to 0.1 eV per atom above the lowest, with another gap and another ranking of the magnetic orders. An order of the 5f electrons can distort a crystal far more here than it really does: in our tests it strained a cubic one by 3.5%.", "The ground state's moments on neptunium are the spins alone, without the orbital moments that spin–orbit coupling brings. The real moments on neptunium, and their order, may be quite different, or they may vanish.", "r²SCAN puts the filled 5f levels of neptunium too high and the empty ones too low, so the real gap may be much wider than r²SCAN's, as it was by 1.5 to 2 eV in our tests of three dioxides.", "r²SCAN+rVV10 can choose the wrong magnetic order, or give one to a crystal that really has none."], "caution": "The crystal's structure or ground state is in some doubt; see the notes after the results.", "structure": {"cell": {"a": 7.732, "b": 8.097, "c": 10.234, "alpha": 111.22, "beta": 97.64, "gamma": 107.69}, "sites": [["Cs", "2i", 0.3774, 0.6962, 0.1732], ["Li", "2i", 0.2899, 0.6461, 0.6748], ["Np", "1a", 0, 0, 0], ["Np", "1b", 0, 0, 0.5], ["Br", "2i", 0.0485, 0.6599, 0.8208], ["Br", "2i", 0.0762, 0.2051, 0.8167], ["Br", "2i", 0.2834, 0.8469, 0.5397], ["Br", "2i", 0.299, 0.3289, 0.526], ["Br", "2i", 0.4027, 0.191, 0.1201]], "relaxed_in": "r²SCAN+rVV10", "starting_structure": "a calculated one from the Alexandria database"}, "values": {"band_gap_eV": 3.52, "gap_type": "indirect", "valence_top_at": "Γ", "conduction_bottom_at": "zone-boundary point k = (0.5, 0, −0.5)", "least_direct_gap_eV": 3.55, "least_direct_gap_at": "Γ", "band_gap_with_spin_orbit_eV": null}, "ground_state": {"method": "r²SCAN+rVV10", "program": "dft", "energy_above_hull_meV_per_atom": 43, "band_gap_eV": 1.7, "band_gap_with_spin_orbit_eV": 1.56, "magnetic_order": "ferromagnetic", "kind_of_order_is_decided_in_this_method": false}, "notes_on_the_results": {"notes": ["Both edges belong to the majority spin.", "HSE06 with spin–orbit coupling isn't set up here for magnets. The change that the coupling makes in r²SCAN+rVV10 would leave a gap of 3.38 eV, but what it does to this partly filled shell there needn't hold in HSE06.", "The remaining notes are on the crystal's structure and ground state.", "The crystal's relaxation moved far from the starting structure.", "The crystal's relaxation began in space group C2/c with 16 atoms in the primitive cell, and didn't keep that symmetry.", "The magnetic order is undecided, since an order that lay near or below parallel spins in rougher runs has no final run on this structure."]}, "run_times": {"this_property": ["HSE06 single point with band energies, 2 runs (16 atoms, 18 k-points, bands at 6 k-points, spin-polarised): 6.8 to 30 min each on 32 vCPUs (Intel Xeon).", "PBEsol+U single point, 2 runs (16 atoms, 8 k-points, spin-polarised): 12 s to 6.1 min each on 4 vCPUs.", "PBEsol+U search for the lowest filling of the orbitals (16 atoms, 8 k-points, spin-polarised, light settings): 5.2 min on 4 vCPUs (Intel Xeon).", "Together these used 20 vCPU-hours."]}}